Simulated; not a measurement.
{"formula": "RbSc(SeO3)2", "space_group": "P6_3mc", "property": "piezoelectric response", "method": {"name": "r²SCAN, from the Berry phases and stresses of strained cells, the Born charges and the vibrations at Γ, at 0 K", "program": "dft", "known_error": "In our tests of r²SCAN on three crystals like wurtzite, d₃₃ was 2 to 20% from the measured one, and a soft crystal's coefficients, or those whose electrons' and atoms' parts largely cancel, can be much further off."}, "notes": ["The coefficients are the independent ones of one domain, in Voigt's notation, with x along a and y in the plane of a and b. e is for a held strain, and d for a free crystal. Both change sign in the inverted crystal.", "The remaining notes are on the crystal's structure and ground state.", "The gap in r²SCAN is typically 20 to 30% too narrow, by our tests."], "structure": {"cell": {"a": 5.622, "c": 12.263}, "sites": [["Rb", "2b", "1/3", "2/3", 0], ["Sc", "2b", "1/3", "2/3", 0.3092], ["Se", "2a", 0, 0, 0.3441], ["Se", "2b", "1/3", "2/3", 0.6527], ["O", "6c", 0.1559, 0.8441, 0.4084], ["O", "6c", 0.4904, 0.5096, 0.7119]], "relaxed_in": "r²SCAN", "starting_structure": "a measured one from the Crystallography Open Database"}, "values": {"largest_longitudinal_e_C_per_m2": 0.42, "largest_longitudinal_d_pC_per_N": 17.0, "largest_shear_d_pC_per_N": 25.2, "size_of_hydrostatic_d_pC_per_N": 14.3, "largest_longitudinal_g_mV_m_per_N": 308, "largest_thickness_coupling_k2_percent": 11.1, "largest_shear_thickness_coupling_k2_percent": 7.5, "largest_clamped_film_e31f_C_per_m2": 0.22, "largest_harvesting_figure_GPa": 0.9, "e_C_per_m2": {"e15": 0.33, "e31": 0.06, "e33": 0.4}, "d_pC_per_N": {"d15": 25.2, "d31": -1.3, "d33": 17.0}, "elastic_constants_GPa": {"C11": 143, "C12": 47.2, "C13": 18.4, "C33": 26.4, "C44": 13.3}}, "ground_state": {"method": "r²SCAN", "program": "dft", "energy_above_hull_meV_per_atom": 0, "magnetic_order": "none"}, "notes_on_the_results": {"notes": ["The longitudinal e is largest in size along any direction 31° from c, at +0.42 C/m². Of that, −0.19 comes from the electrons with the atoms held, and +0.61 from the atoms' shifts.", "A plate's most nearly longitudinal thickness vibration has a coupling k² of up to 11.1%, with the plate's normal along c. Along it, the static permittivity with the cell held is 5.5, and the stiffness against stretching is 26 GPa. A shear thickness vibration's k² is up to 7.5%, with the normal along any direction normal to c. Its motion is along (x, y, z) = (0.00, 0.00, 1.00) if the normal lies along x, with an e of 0.33 C/m² in size and a stiffness at zero field of 13.3 GPa. The static permittivity along that normal is 11.8.", "In a film that its substrate holds in the plane, the transverse coefficient e₃₁,f, which is the charge on its faces for a stretch in the plane, is up to 0.22 C/m² in size, with the film's normal along c. With that normal, e₃₁,f is −0.22 C/m² for any stretch in the plane. Of the −0.22, +0.03 comes from the electrons with the atoms held, and −0.25 from the atoms' shifts, to which the vibration at 90 cm⁻¹ (77% Rb and 13% Se, by kinetic energy) gives −0.26. The harvesting figure e₃₁,f²/ε is up to 0.90 GPa, with the normal along c, where the film's relative permittivity is 6.1.", "In size, the largest longitudinal d is 17.0 pC/N, along c. The largest voltage coefficient g of a plate with electrodes on its faces, which is d over the free crystal's permittivity, both along its normal, is 308 mV m/N, along c. The largest shear coefficient of any cut is 25.2 pC/N in size, with the field along any direction normal to c, and the shear in a plane that contains the field. The hydrostatic coefficient, which is the polarisation that an equal pressure on all sides gives, is 14.3 pC/N in size. For a field along the polar axis, in whichever sense gives the larger result, the least of the three principal strain coefficients is −1.3 pC/N."]}, "run_times": {"this_property": ["r²SCAN DFPT Γ-point phonons, permittivity and Born charges with their ground state (20 atoms, 32 k-points, further k-points of its own for the field's response): 41 s on 16 vCPUs (AMD EPYC).", "r²SCAN single point with Berry-phase polarisation, 5 runs (20 atoms, 50 k-points): 11 to 25 s each on 4 vCPUs (AMD EPYC), summing to 87 s.", "Together these used 17 vCPU-minutes."]}}